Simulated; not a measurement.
{"formula": "V4WFe5", "space_group": "P4/mmm", "property": "plasma frequency and Fermi velocity", "method": {"name": "r²SCAN", "program": "The DFT code and BoltzTraP2 26.3.1", "known_error": "In our tests on 28 metals, its plasma frequencies missed the measured ones by 13% in the median and were mostly too high, most of all in the magnets Fe and FeSn, at 1.7 and 2.6 times the measured."}, "notes": ["The sums over the Fermi surface are at 300 K, without spin–orbit coupling. The plasma frequency is Drude's, unscreened. All electrons are taken to have one mean free path λ, which isn't calculated. Correlations that make electrons heavier are left out.", "These are the figures of the magnetic order that is given, and can change much with that order.", "The remaining notes are on the crystal's structure and ground state.", "r²SCAN puts the magnetic metals Cr, Fe and Co too low in energy beside many of their compounds, so one that has been made can seem unstable, most of all where that element is among its competing phases.", "r²SCAN can give a metal moments that are too large, or that the real one lacks, and can choose the wrong order."], "caution": "Some of these results are doubtful; see the notes after them.", "structure": {"cell": {"a": 2.948, "c": 14.799}, "sites": [["V", "2g", 0, 0, 0.2027], ["V", "2g", 0, 0, 0.4009], ["W", "1a", 0, 0, 0], ["Fe", "1d", 0.5, 0.5, 0.5], ["Fe", "2h", 0.5, 0.5, 0.1077], ["Fe", "2h", 0.5, 0.5, 0.3017]], "relaxed_in": "r²SCAN", "starting_structure": "a calculated one from the Alexandria database"}, "values": {"plasma_frequency_eV": 4.04, "rms_fermi_velocity_1e5_m_per_s": 3.22, "resistivity_times_mean_free_path_1e-16_ohm_m2": 11.0, "lowest_plasma_frequency_eV": 3.09, "highest_plasma_frequency_eV": 4.44, "resistivity_times_mean_free_path_along_best_axis_1e-16_ohm_m2": 9.33, "resistivity_times_mean_free_path_along_worst_axis_1e-16_ohm_m2": 16.9, "spin_polarisation_of_current_percent": 22}, "ground_state": {"method": "r²SCAN", "program": "dft", "energy_above_hull_meV_per_atom": 120, "magnetic_order": "ferrimagnetic"}, "notes_on_the_results": {"notes": ["The plasma frequency is 4.44 eV in the ab plane and 3.09 along c, with a root mean square of 4.04.", "The resistivity times λ is 9.33 × 10⁻¹⁶ Ω m² in the ab plane and 16.9 along c, with a harmonic mean of 11.0.", "The mean plasma frequency is 3.16 eV for the majority spin and 2.51 eV for the minority spin, which add in squares. In these sums the two spins have 0.51 and 0.27 states per eV and atom, with root-mean-square velocities of 3.11 and 3.41 × 10⁵ m/s. With one relaxation time, the current's spin polarisation is 22%, in favour of the majority spin.", "A check of the slopes at some points suggests that the interpolation makes the plasma frequency about 4% too low."]}, "run_times": {"this_property": ["r²SCAN single point with band energies, 57 runs (10 atoms, 676 k-points, spin-polarised): from 12 s (bands at 77 k-points) to 71 s (bands at 517 k-points) on 16 vCPUs, summing to 25 min.", "BoltzTraP2, band interpolation and Boltzmann transport, 5 runs (10 atoms): from 6 s (20 bands, 77 irreducible k-points) to 54 s (20 bands, 2,604 irreducible k-points) on 4 vCPUs (Intel Xeon), summing to 88 s.", "BoltzTraP2, band interpolation and Boltzmann transport, 2 runs (10 atoms, 20 bands): 4.1 min (6,739 irreducible k-points) and 19 min (13,940 irreducible k-points) on 32 vCPUs.", "Together these used 19 vCPU-hours."]}}